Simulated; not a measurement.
{"material": "amorphous Ge₁₀Se₅₇S₃₃", "family": "selector and phase-change alloys", "design": {"base": "Se", "second": "Ge", "second_percent": 10, "third": "S", "third_percent": 33, "fourth": null, "fourth_percent": 0}, "nominal_atomic_percent": {"Ge": 10.0, "S": 33.0, "Se": 57.0}, "method": "One cell of this glass, which learned potentials quenched from the melt and DFT then relaxed. One cell's values scatter about the glass's. The melts were cooled under a load, which was chosen to bring six trial glasses near their measured densities. So fast a quench leaves more disorder than a real glass has, and the composition may really crystallise or unmix. VASP then calculated the cells in r²SCAN+rVV10 at one k-point, without spin. A cell counts as relaxed if no force is over 0.15 eV/Å. A learned potential proposes how the ions follow a strain or a field, and directions in which it slides are pinned. That can leave one cell's modulus a fifth too high. The moduli are Voigt's averages, an upper bound. Neighbours are counted within 0.4 Å of the sum of their covalent radii but not across four-membered rings, and their means are over the atoms. The mean bond length averages each kind of bond's median. The formation energy is from the elements' crystals and molecules, whose runs had their own cutoff and k-meshes, with no correction. The electrons' responses are plain r²SCAN's. The spectrum is of independent electrons on a finer mesh, with the empty bands raised by HSE06's shift. Tauc's line is fitted where α is 100,000 to 400,000 per cm. The index is at 1550 nm, from that spectrum alone. The index leaves out the defects' absorption, below the Tauc gap or under 0.25 eV in r²SCAN. A nearly gapless cell's index can be a fifth from the others'.", "check_against_measurements": {"summary": "Against measurements on chalcogenide films and glasses, this method's mean error, and its root-mean-square error in a change, were: density 3% low and 4% (32 cases, and 1 with no value); Young's modulus 14% low and 20% (32 cases); index 7% high and 11% (18 cases); dielectric constant κ 4% high and 24% (8 cases, and 2 with no value); Tauc gap 22% low and 29% (27 cases). Over amorphous materials of all sorts, they were 1% high and 2% for 50 bond lengths, and 1% high and 13% for 53 coordination numbers. Between like materials the Tauc gap did no better than predicting no change. There were too few cases to judge dielectric constant κ. No formation energy or thermal conductivity was compared.", "properties": {"density": {"bar": "met", "least_change_taken_as_resolved": "10%"}, "Young's modulus": {"bar": "missed, with an error in a change of 20%, against a bar of 13% and 44% for predicting no change", "least_change_taken_as_resolved": "22%"}, "refractive index": {"bar": "missed, with an error in a change of 11%, against a bar of 3.5% and 22% for predicting no change", "least_change_taken_as_resolved": "13%"}, "mean bond length": {"bar": "missed, with an error in a change of 2.7% among films, against a bar of 2% and 22% for predicting no change", "least_change_taken_as_resolved": "4%"}, "mean coordination number": {"bar": "missed, with an error in a change of 13% (15% among films), against a bar of 10% and 69% for predicting no change", "least_change_taken_as_resolved": "17%"}}, "failed": {"Tauc gap, between like materials": "an error in a change of 29%, against a bar of 9% and 24% for predicting no change"}}, "atoms_in_the_cell": {"Ge": 10, "S": 33, "Se": 57}, "density_g_per_cm3": 3.627, "youngs_modulus_gpa": 13.616, "mean_coordination": 2.2, "mean_bond_length_angstrom": 2.286, "formation_energy_ev_per_atom": 0.003, "bulk_modulus_gpa": 10.708, "shear_modulus_gpa": 5.285, "failures": [], "structure_from_the_learned_potential": {"cubic_cell_side_angstrom": 14.29, "positions_angstrom": {"Ge": [[2.523, 11.264, 1.494], [0.214, 4.351, 13.664], [2.492, 13.282, 9.647], [5.083, 6.579, 2.501], [0.169, 9.986, 3.712], [0.022, 13.47, 11.866], [7.073, 8.319, 1.078], [10.48, 3.846, 5.438], [9.505, 8.972, 13.166], [3.279, 4.647, 12.303]], "S": [[5.661, 12.857, 4.598], [6.265, 8.35, 3.188], [12.92, 4.168, 12.053], [2.389, 10.279, 3.517], [2.748, 10.311, 7.308], [8.56, 10.959, 13.426], [2.012, 3.092, 13.318], [1.988, 8.502, 7.826], [2.916, 6.38, 13.685], [6.646, 1.023, 13.75], [11.95, 10.819, 11.398], [9.258, 7.917, 0.858], [2.143, 1.386, 6.921], [11.241, 8.556, 8.891], [12.884, 5.54, 8.649], [2.61, 5.61, 10.395], [8.238, 10.257, 5.17], [6.964, 1.681, 3.989], [11.835, 5.735, 12.709], [13.654, 11.882, 4.688], [2.106, 4.805, 2.965], [0.837, 13.246, 4.508], [6.215, 4.279, 7.204], [3.691, 10.659, 12.651], [7.035, 8.903, 10.328], [4.495, 12.317, 9.954], [0.879, 6.506, 13.459], [9.137, 4.708, 9.242], [0.976, 11.915, 10.58], [8.267, 8.635, 6.343], [5.89, 6.523, 0.408], [13.454, 7.238, 1.894], [12.727, 3.623, 5.423]], "Se": [[13.91, 8.138, 5.186], [8.67, 1.447, 10.794], [6.534, 10.207, 13.989], [11.481, 2.879, 0.416], [1.662, 13.58, 7.42], [1.926, 4.051, 8.938], [7.072, 5.55, 8.718], [3.336, 9.278, 11.005], [11.662, 13.873, 1.275], [10.316, 6.047, 6.296], [5.774, 12.06, 2.532], [0.165, 1.22, 10.641], [12.031, 12.84, 12.317], [5.523, 3.977, 11.943], [11.354, 1.865, 8.091], [5.15, 7.761, 10.809], [13.315, 9.452, 1.681], [5.466, 4.506, 3.592], [0.406, 11.887, 0.593], [5.29, 2.57, 8.413], [11.889, 9.248, 12.947], [10.315, 10.727, 4.428], [6.937, 14.171, 8.216], [9.139, 3.827, 11.203], [13.016, 1.67, 6.441], [8.61, 2.165, 2.587], [1.031, 13.988, 13.957], [3.812, 3.718, 2.09], [12.187, 0.639, 3.376], [0.553, 5.417, 7.642], [4.968, 9.924, 7.192], [5.835, 14.034, 10.325], [9.504, 11.815, 9.624], [9.371, 4.238, 3.381], [11.512, 12.19, 8.483], [4.323, 1.434, 6.596], [12.348, 7.015, 3.785], [2.633, 7.514, 5.867], [13.517, 3.602, 1.417], [3.486, 9.473, 0.262], [9.726, 10.937, 2.173], [7.499, 14.021, 4.945], [8.376, 6.795, 5.062], [10.422, 4.878, 0.086], [7.8, 12.007, 8.056], [2.704, 6.966, 2.734], [6.32, 3.166, 14.04], [12.904, 7.431, 9.825], [0.161, 0.655, 3.122], [4.005, 13.142, 1.424], [2.52, 1.092, 10.743], [8.568, 7.686, 11.348], [11.927, 10.061, 7.452], [9.528, 1.996, 6.612], [8.751, 0.782, 13.01], [4.886, 7.633, 6.428], [9.495, 13.25, 1.795]]}}, "structure_relaxed_by_dft": {"cubic_cell_side_angstrom": 14.224, "positions_angstrom": {"Ge": [[2.383, 11.234, 1.534], [0.242, 4.385, 13.52], [2.759, 13.036, 9.59], [5.176, 6.601, 2.522], [0.14, 9.887, 3.798], [0.1, 13.356, 11.647], [7.148, 8.285, 0.993], [10.382, 3.911, 5.308], [9.558, 8.98, 12.98], [3.294, 4.611, 12.105]], "S": [[5.457, 12.928, 4.654], [6.445, 8.34, 3.137], [12.747, 4.116, 12.074], [2.29, 10.486, 3.657], [2.403, 9.887, 7.171], [8.596, 10.954, 13.301], [1.964, 3.052, 13.0], [2.217, 8.204, 8.29], [2.92, 6.354, 13.483], [6.512, 1.003, 13.697], [11.869, 10.789, 11.136], [9.327, 7.833, 0.696], [2.349, 1.065, 6.791], [11.2, 8.532, 8.786], [12.652, 5.43, 8.812], [2.965, 5.385, 10.016], [8.089, 10.201, 5.342], [6.763, 1.465, 3.448], [11.666, 5.681, 12.741], [13.247, 11.636, 4.774], [2.13, 5.076, 3.281], [0.326, 13.152, 4.961], [6.361, 4.521, 7.115], [3.639, 10.712, 12.799], [7.0, 9.01, 10.285], [4.737, 12.21, 10.267], [0.908, 6.513, 13.096], [9.22, 4.608, 9.284], [1.055, 11.767, 10.376], [8.227, 8.617, 6.55], [5.884, 6.528, 0.381], [13.329, 7.24, 1.788], [12.628, 3.688, 5.149]], "Se": [[14.119, 7.839, 5.053], [8.676, 1.417, 10.836], [6.583, 10.202, 13.88], [11.651, 2.931, 0.707], [2.76, 13.134, 7.188], [1.732, 3.86, 8.94], [7.209, 5.566, 8.816], [3.391, 9.334, 11.101], [11.317, 13.783, 1.202], [10.35, 6.031, 6.386], [5.591, 11.964, 2.638], [0.271, 1.108, 10.354], [12.015, 12.811, 12.024], [5.545, 3.911, 11.875], [11.408, 1.928, 7.889], [5.221, 7.896, 11.181], [13.222, 9.472, 1.73], [5.518, 4.459, 3.499], [0.311, 11.806, 0.491], [5.125, 2.907, 8.119], [11.922, 9.303, 12.788], [10.106, 10.76, 4.529], [6.713, 0.136, 8.196], [9.204, 3.747, 11.263], [12.95, 1.721, 6.134], [8.588, 2.155, 2.495], [0.966, 13.927, 13.808], [3.596, 3.806, 2.27], [11.905, 0.574, 3.304], [0.267, 5.105, 7.647], [4.584, 10.042, 6.77], [5.817, 14.131, 10.417], [9.374, 11.752, 9.216], [9.033, 4.31, 3.385], [11.473, 12.093, 8.235], [4.14, 2.048, 6.083], [12.347, 6.961, 3.726], [2.954, 6.824, 6.672], [13.72, 3.809, 1.506], [3.331, 9.395, 0.376], [9.537, 10.816, 2.267], [7.325, 14.026, 4.897], [8.345, 6.755, 5.288], [10.466, 4.844, 0.382], [7.546, 12.211, 7.794], [2.873, 7.157, 2.878], [6.237, 3.162, 14.017], [12.754, 7.374, 9.864], [14.204, 0.384, 3.254], [3.902, 13.081, 1.426], [2.65, 0.983, 10.537], [8.593, 7.774, 11.106], [12.044, 9.935, 7.32], [9.5, 2.054, 6.513], [8.628, 0.75, 13.063], [5.107, 7.648, 6.688], [9.199, 13.108, 1.849]]}}, "run_times": ["melt and quench on a learned NEP in LAMMPS, and an anneal on PET-MAD-S 1.6, 6 runs (100 atoms): 660 to 834 s each on 4 vCPUs (Intel Xeon).", "r²SCAN+rVV10 relaxation in VASP, 6 runs (100 atoms): 384 to 5,780 s each on 16 vCPUs (AMD EPYC, Intel Xeon).", "r²SCAN response to a field in VASP, 3 runs (100 atoms): 1,317 to 2,269 s each on 16 vCPUs (AMD EPYC, Intel Xeon).", "r²SCAN+rVV10 force constants in VASP, 3 runs (100 atoms): 550 to 756 s each on 16 vCPUs (AMD EPYC, Intel Xeon).", "r²SCAN+rVV10 elastic constants in VASP, 6 runs (100 atoms): 978 to 1,594 s each on 16 vCPUs (AMD EPYC).", "HSE06 levels in VASP, 4 runs (100 atoms): 236 to 313 s each on 16 vCPUs (AMD EPYC, Intel Xeon).", "r²SCAN optical spectrum in VASP, 4 runs (100 atoms): 496 to 1,413 s each on 16 vCPUs (AMD EPYC, Intel Xeon).", "r²SCAN response to a field in VASP, with no result: 3,800 s on 16 vCPUs (Intel Xeon)."]}